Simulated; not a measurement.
{"formula": "La4GePTe2", "space_group": "P2/m", "property": "relaxed structure and formation energy", "method": {"name": "r²SCAN+rVV10", "program": "dft"}, "notes": ["A learned potential took the relaxation's first steps, and DFT finished it. No distortion of lower symmetry was looked for, except any that an order of spins or orbitals brings, so the crystal may be unstable against one.", "The values with spin–orbit coupling rest on a further run, with no atom moved. All the others leave it out.", "The hull is built from a list of measured and predicted phases of these elements, in the same method. Most of those were relaxed by a learned potential and then loosely by DFT, which in a few left the potential's cell as it was.", "The states at the Fermi level are averaged over about 0.1 eV.", "A label such as La1 counts that element's sites, in the structure's order.", "Our list of phases has no other structure of this formula, so none was compared."], "values": {"formation_energy_eV_per_atom": -1.713, "energy_above_hull_meV_per_atom": 0, "cohesive_energy_eV_per_atom": 5.4, "band_gap_eV": 0.0, "states_at_fermi_level_per_eV_per_atom": 0.31, "unenhanced_sommerfeld_coefficient_mJ_per_K2_per_mol_of_atoms": 0.74, "density_g_per_cm3": 6.03, "volume_Å3_per_atom": 31.49, "magnetic_order": "none", "formation_energy_with_spin_orbit_eV_per_atom": -1.711, "band_gap_with_spin_orbit_eV": 0.0, "states_at_fermi_level_with_spin_orbit_per_eV_per_atom": 0.31, "dimensions_of_bonding": 3, "is_polar": false, "nearest_neighbours_Å": {"La–P": 3.03, "La–Ge": 3.04, "La–Te": 3.28}, "neighbours": {"La1": "2 P at 3.03 Å, 1 Ge at 3.04 Å and 3 Te (1 at 3.28 and 2 at 3.30 Å)", "La2": "1 P at 3.04 Å, 2 Ge at 3.05 Å and 3 Te at 3.28 Å [LaPTe₃, with angles of 85, 91 and 174°]", "Ge": "6 La (2 at 3.04 and 4 at 3.05 Å) [octahedron, angles 86 to 94°]", "P": "6 La (4 at 3.03 and 2 at 3.04 Å)", "Te1": "6 La (2 at 3.28 and 4 at 3.30 Å)", "Te2": "6 La at 3.28 Å"}, "lowest_mixture_of_other_formulas": [{"formula": "La6Ge2PTe3", "space_group": "C2/m", "share_of_atoms": 0.5, "formation_energy_eV_per_atom": -1.643, "structure_is_from": "Alexandria"}, {"formula": "La3GeTe2", "space_group": "Fddd", "share_of_atoms": 0.25, "formation_energy_eV_per_atom": -1.658, "structure_is_from": "Alexandria"}, {"formula": "La3P2Te", "space_group": "P-3m1", "share_of_atoms": 0.25, "formation_energy_eV_per_atom": -1.9, "structure_is_from": "OQMD"}], "energy_above_that_mixture_meV_per_atom": -2}, "structure": {"cell": {"a": 7.652, "b": 4.427, "c": 7.863, "beta": 108.95}, "sites": [["La", "2m", 0.2613, 0, 0.7797], ["La", "2n", 0.2422, 0.5, 0.2233], ["Ge", "1a", 0, 0, 0], ["P", "1e", 0.5, 0.5, 0], ["Te", "1f", 0, 0.5, 0.5], ["Te", "1g", 0.5, 0, 0.5]], "relaxed_in": "r²SCAN+rVV10", "before_relaxation": {"source": "a calculated one from the Alexandria database", "space_group": "P2/m", "cell": {"a": 7.673, "b": 4.437, "c": 7.872, "beta": 108.99}, "sites": [["La", "2m", 0.2621, 0, 0.7798], ["La", "2n", 0.2433, 0.5, 0.2239], ["Ge", "1a", 0, 0, 0], ["P", "1e", 0.5, 0.5, 0], ["Te", "1f", 0, 0.5, 0.5], ["Te", "1g", 0.5, 0, 0.5]]}}, "notes_on_the_results": {"notes": ["Through its 2 P and 3 Te, La1 shares edges with 8 La, and corners with 9 La (La–P/Te–La 85 to 180°). Through its 1 P and 3 Te, La2 shares edges with 5 La, and corners with 10 La (La–P/Te–La 85 to 180°). That count leaves out Ge.", "The formation energy is relative to double hcp La, diamond Ge, black P (measured enthalpies usually start from red P or else from white P, which lies higher) and trigonal Te.", "The relaxed crystal is itself among the listed phases, one from Alexandria.", "No lower state came from starting with parallel spins."], "on_the_method": {"known_error": "On compounds with a large volume per atom in our tests, it missed measured formation enthalpies by 0.06 eV per atom and volumes by 1.7% on average. Its competing phases and elements may have used any of our builds. Put on one zero, their energies agreed within 0.13 meV per atom in nine of ten, but about one magnetic run in fifty ended in another state."}}, "run_times": {"relaxation_and_ground_state": ["The learned potential PET-MAD, first guess at the structure, which DFT may not use (8 atoms): 14 s on 4 vCPUs (AMD EPYC).", "r²SCAN+rVV10 single point, 2 runs (8 atoms): 10 s (120 k-points, light settings) and 16 s (36 k-points, spin-polarised) on 4 vCPUs (AMD EPYC).", "r²SCAN+rVV10 single point, 3 runs (8 atoms): from 7 s (120 k-points, spin-polarised, light settings) to 13 s (378 k-points) on 16 vCPUs (AMD EPYC), summing to 27 s.", "r²SCAN+rVV10 relaxation (8 atoms, 144 k-points, 5 steps): 12 s on 16 vCPUs (AMD EPYC).", "r²SCAN+rVV10 single point with band energies (8 atoms, 200 k-points, bands at 265 k-points): 14 s on 16 vCPUs (AMD EPYC).", "r²SCAN+rVV10 single point with density of states (8 atoms, 80 k-points, 640-point k-mesh for the density of states): 13 s on 16 vCPUs (AMD EPYC).", "r²SCAN+rVV10+SOC single point with density of states (8 atoms, 80 k-points, 640-point k-mesh for the density of states): 45 s on 16 vCPUs (AMD EPYC).", "Together these used 32 vCPU-minutes."]}}